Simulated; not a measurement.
{"title": "On amorphous HfOF₂, one Hf atom takes 3 CH₃ in exchange for the surface's halide", "sort": "ligand exchange", "process": "A model of a step in thermal atomic layer etching. Materials and reagents are varied systematically, so this pair needn't be a known or workable etch.", "surface": "amorphous HfOF₂. The reacting atom is one of the top Hf atoms, chosen for its bonds to F. As prepared it has 6 F as neighbours, of which 1 F is terminal. But the starting surface here is a rebuilt form that a search found, 0.24 eV below the prepared one in r²SCAN+rVV10, in which the Hf atom has moved 2.1 Å and has 6 F and 1 O as neighbours.", "notation": "Each energy is that of its equation's right side less the left, so it's negative where energy is released. What isn't in square brackets is a gas.", "series": [{"series": "On fluorides and fluorinated surfaces, a metal atom takes 3 CH₃ in exchange for the surface's halide", "what_changes": "the surface", "here": "amorphous HfOF₂"}, {"series": "On amorphous HfOF₂, one Hf atom takes 3 of an anionic ligand in exchange for the surface's halide", "what_changes": "the ligand", "here": "CH₃"}, {"series": "On amorphous HfOF₂, one Hf atom takes one CH₃ after another", "what_changes": "their number", "here": 3}], "method": {"slab": "The slab is the lowest of 16 melts that were quenched within about 25 ps by the learned potential PET-MAD with D3(BJ). Both its sides were relaxed in r²SCAN+rVV10 before its lowest atoms were held. For this record DFT relaxed all but the 36 held atoms of the slab's 104 (Hf₂₆O₂₆F₅₂), in a periodic cell of 11.80 by 11.80 Å at 90° (1.39 nm²) that is 32.5 Å high.", "dft": "Plane-wave PAW DFT in our DFT code, with a cutoff of 570 eV (around which the plane waves fade out), the Γ point alone, Gaussian smearing of 0.02 eV and a dipole correction. Each gas is one molecule in a box, at the same cutoff. Structures were converged on r²SCAN+rVV10's own forces, to 0.03 eV/Å unless a doubt says otherwise, by our optimiser, in which a learned potential only chooses the next point. Each energy is then a single point with a search for lower electronic states, magnetic ones included. The values in HSE06-D3(BJ), rev-vdW-DF2, RPBE and ωB97M-V are such single points on r²SCAN+rVV10's structures, and not those methods' own minima or saddles. RPBE has no dispersion term, so can put a state that dispersion binds, as it does a large adsorbed molecule, far too high.", "search": "Each changed surface was searched with the potential PET-MAD-S 1.6, learned from r²SCAN without spin, with D3(BJ) added, in 432 to 624 relaxations from random starts, short hot dynamics, ligands placed anew and hops of anions. Only forms in which every ligand is whole and bonded to the reacting atom, and no other metal atom has moved by over 1.6 Å, were counted. Those counts include a deeper search, from new starts and with more moves of anions, for the surface with 2 CH₃ on its Hf atom and 2 F fewer, the surface with 3 CH₃ on its Hf atom and 3 F fewer and the surface without its Hf atom and 4 F. The vacancy was also searched without the limit on moves, which gained 0.1 eV at most. More starts were then made from these states' forms and their relatives' (with other ligands, or more or fewer, on this slab or a like one), and most were first relaxed and ranked with a second learned potential. Such a start led DFT to the given form of [the starting surface], [the surface with 2 CH₃ on its Hf atom and 2 F fewer] and [the surface with 3 CH₃ on its Hf atom and 3 F fewer]. This record's counts and times leave out that ranking, and the starts that weren't kept. Molecules' shapes and spins were searched with the learned potential OrbMol-v2. DFT relaxed the lowest one or few of each, and its own lowest is given. A lower form may exist."}, "known_errors": ["This sort missed our check against the temperatures at which chlorosilanes and TiCl₄ begin to etch fluoride powders, which tests only an order. Over 17 cases, the energy of an atom's whole removal from one flat face in r²SCAN+rVV10 put 28 of 38 like pairs (74%) in the measured order, where the mark was 75% and chance gives 50%. Those cases rest on seven slabs, and no other ligand or sort of surface was tested.", "A search with twice the effort and another seed led DFT to a form of one of the changed surfaces over 0.1 eV lower in 11 of 46 repeated cases (by up to 1.33 eV). Those repeats were made without any deeper search. On halides, slabs with 1.5 to 2.1 times the atoms changed 12 cases' energies by 0.076 eV on average (2.1% of their mean size), and by at most 0.22. VASP, on the same structures and where it found the same total moments, changed 26 cases' energies by 0.035 eV on average (1.3% of their mean size), and by at most 0.18. A finer k-mesh changed 24 cases' energies by 0.007 eV on average (0.2% of their mean size), and by at most 0.08.", "With two or more ligands on the atom, one search alone can miss a far lower form. ", "Molecules and crystals passed our check of the changes between like cases, against measured or tabulated enthalpies, which include the vibrations that these energies lack. r²SCAN+rVV10's mean errors, with their shares of the enthalpies' mean size, were 0.17 eV (5%) for 19 sublimations of halides, 0.10 eV (9%) for 13 gaseous dimers and adducts, 0.31 eV (33%) for 9 gas reactions that each exchange two to four F for Cl (half of it from InF₃ alone) and 0.33 eV (35%) for 4 reactions that form gaseous acetylacetonates. In the first two groups its values mostly lie above the enthalpies. On r²SCAN+rVV10's structures the four shares were 4, 8, 50 and 52% in HSE06-D3(BJ); 11, 10, 39 and 46% in rev-vdW-DF2; 43, 42, 41 and 53% in RPBE; 4, 5, 35 and 24% in ωB97M-V.", "Energies are electronic ones, extrapolated to no smearing, with no zero-point, thermal or entropy terms and no spin–orbit coupling. They hold for this slab and coverage, and the slab's size wasn't varied for this case.", "These are differences between minima. No barrier was calculated, nor any decomposition of the ligands, and each gas is the one written molecule, though some would condense or form larger ones."], "doubts": ["An amorphous surface has many unlike sites, and this is one site of one small model."], "values": [{"quantity": "energy to take up the last ligand from its acid", "definition": "[the surface with 2 CH₃ on its Hf atom and 2 F fewer] + CH₄ → [the surface with 3 CH₃ on its Hf atom and 3 F fewer] + HF", "eV": {"r²SCAN+rVV10": 2.58, "HSE06-D3(BJ)": 2.37, "rev-vdW-DF2": 2.46, "RPBE": 2.57, "ωB97M-V": 2.49}, "agreement": "The 4 methods with dispersion agree on the sign, and span 0.21 eV, or 8% of r²SCAN+rVV10's value. RPBE, without dispersion, has the same sign as r²SCAN+rVV10."}, {"quantity": "energy for the atom to leave with its ligands", "definition": "[the surface with 3 CH₃ on its Hf atom and 3 F fewer] → [the surface without its Hf atom and 4 F] + HfF(CH₃)₃", "eV": {"r²SCAN+rVV10": 2.92, "HSE06-D3(BJ)": 2.55, "rev-vdW-DF2": 2.1, "ωB97M-V": 3.01}}, {"quantity": "energy for the atom to leave as its plain halide", "definition": "[the starting surface] → [the surface without its Hf atom and 4 F] + HfF₄", "eV": {"r²SCAN+rVV10": 3.19, "HSE06-D3(BJ)": 2.64, "rev-vdW-DF2": 2.25, "ωB97M-V": 3.29}}, {"quantity": "energy of the whole removal from this site", "definition": "[the starting surface] + 3 CH₄ → [the surface without its Hf atom and 4 F] + HfF(CH₃)₃ + 3 HF", "eV": {"r²SCAN+rVV10": 10.43, "HSE06-D3(BJ)": 9.5, "rev-vdW-DF2": 9.3, "RPBE": 7.23, "ωB97M-V": 10.31}, "agreement": "The 4 methods with dispersion agree on the sign, and span 1.13 eV, or 11% of r²SCAN+rVV10's value. RPBE, without dispersion, has the same sign as r²SCAN+rVV10."}, {"quantity": "energy to take up the last ligand from another reagent", "definition": "[the surface with 2 CH₃ on its Hf atom and 2 F fewer] + Al(CH₃)₃ → [the surface with 3 CH₃ on its Hf atom and 3 F fewer] + AlF(CH₃)₂", "eV": {"r²SCAN+rVV10": 0.41, "HSE06-D3(BJ)": 0.33, "rev-vdW-DF2": 0.35, "ωB97M-V": 0.37}}, {"quantity": "energy of the whole removal from this site by that reagent", "definition": "[the starting surface] + 3 Al(CH₃)₃ → [the surface without its Hf atom and 4 F] + HfF(CH₃)₃ + 3 AlF(CH₃)₂", "eV": {"r²SCAN+rVV10": 3.92, "HSE06-D3(BJ)": 3.38, "rev-vdW-DF2": 2.99, "ωB97M-V": 3.97}}], "notes": ["In the search for the surface with 2 CH₃ on its Hf atom and 2 F fewer, the learned potential met a form 0.93 eV below the given one, in which a ligand broke up or bonded to another atom than a metal's, and which DFT didn't calculate. That potential is unreliable where electrons pass to such a metal: it put a hydride on ZrF₄ 2.2 eV lower with its H moved to an F, which in r²SCAN+rVV10 is 2.7 eV higher.", "With 2 CH₃, a form with a ligand on a neighbouring atom may lie lower.", "With 2 CH₃, 1 of the surface's own F has gone to a new site, and that state's energy includes this, on which the methods can differ much.", "In the search for the surface with 3 CH₃ on its Hf atom and 3 F fewer, the learned potential met a form 0.82 eV below the given one, in which a ligand broke up or bonded to another atom than a metal's, and which DFT didn't calculate. That potential is unreliable where electrons pass to such a metal: it put a hydride on ZrF₄ 2.2 eV lower with its H moved to an F, which in r²SCAN+rVV10 is 2.7 eV higher.", "With 3 CH₃, a form with a ligand on a neighbouring atom may lie lower.", "With 3 CH₃, 1 of the surface's own F has gone to a new site, and that state's energy includes this, on which the methods can differ much."], "states": {"about": "All of these are r²SCAN+rVV10's, unless a key names another method. An atom's number is its place in the cell, and a bonded neighbour is any atom within about 1.3 times the sum of the covalent radii. A slab's gap and edges are those of the whole thin slab at its k-points, surface states and underside included, so they aren't the material's own. Where a molecule has no bound empty level, its LUMO is a state of its box. The dipole is the whole cell's, and is positive where its positive end is on top. Numbers differ from state to state. Positions are those of the reacting atom, its ligands and their bonded neighbours, or of the atoms around a vacancy, with the vacuum along +z.", "each": [{"state": "the starting surface", "formula": "Hf₂₆O₂₆F₅₂", "other_starts_relaxed_by_dft_lie_higher_by_eV": [0.24], "bonded_neighbours_Å": {"Hf59": "F48 1.88, F13 2.02, F25 2.12, F28 2.12, F46 2.13, F42 2.18, O89 2.20"}, "bonds_that_tie_it_to_the_surface_Å": {"Hf59": [2.02, 2.12, 2.12, 2.13, 2.18, 2.2]}, "bader_charges_e": {"Hf59": 2.86}, "gap_eV": {"r²SCAN+rVV10": 4.99, "HSE06-D3(BJ)": 6.2}, "band_edges_from_the_vacuum_eV": {"r²SCAN+rVV10": {"highest_filled": -8.75, "lowest_empty": -3.75}, "HSE06-D3(BJ)": {"highest_filled": -9.54, "lowest_empty": -3.34}}, "dipole_e_Å": -0.16, "positions_Å": "F13 4.50 -0.51 15.27; F25 7.27 -3.07 15.65; F28 6.74 0.88 15.06; F42 4.94 -2.58 16.37; F46 8.11 -1.32 14.35; F48 6.92 -0.79 17.37; Hf59 6.40 -1.14 15.60; O89 5.67 -2.30 13.86"}, {"state": "the surface with 2 CH₃ on its Hf atom and 2 F fewer", "formula": "Hf₂₆C₂H₆O₂₆F₅₀", "other_starts_relaxed_by_dft_lie_higher_by_eV": [0.27, 0.43, 0.47, 0.54, 0.54, 0.83], "bonded_neighbours_Å": {"Hf57": "F13 2.01, F28 2.04, F25 2.21, O87 2.12, C107 2.17, C103 2.41"}, "bonds_that_tie_it_to_the_surface_Å": {"Hf57": [2.01, 2.04, 2.12, 2.21]}, "ligands'_bonds_to_metal_atoms_Å": ["CH₃: C103–Hf54 2.36, C103–Hf57 2.41", "CH₃: C107–Hf57 2.17"], "rise_from_its_starting_place_Å": -0.12, "bader_charges_e": {"Hf57": 2.63, "C103": -0.7, "C107": -0.54}, "gap_eV": {"r²SCAN+rVV10": 4.21, "HSE06-D3(BJ)": 5.25}, "dipole_e_Å": 0.05}, {"state": "the surface with 3 CH₃ on its Hf atom and 3 F fewer", "formula": "Hf₂₆C₃H₉O₂₆F₄₉", "other_starts_relaxed_by_dft_lie_higher_by_eV": [0.37, 0.37, 0.96, 1.18, 1.39, 1.4], "bonded_neighbours_Å": {"Hf56": "F13 2.00, F27 2.07, O86 2.12, C106 2.19, C110 2.41, C102 2.47"}, "bonds_that_tie_it_to_the_surface_Å": {"Hf56": [2.0, 2.07, 2.12]}, "ligands'_bonds_to_metal_atoms_Å": ["CH₃: C102–Hf50 2.38, C102–Hf56 2.47", "CH₃: C106–Hf56 2.19", "CH₃: C110–Hf53 2.36, C110–Hf56 2.41"], "rise_from_its_starting_place_Å": -0.1, "bader_charges_e": {"Hf56": 2.58, "C102": -0.62, "C106": -0.53, "C110": -0.7, "sum over the ligands": -1.64}, "gap_eV": {"r²SCAN+rVV10": 4.09, "HSE06-D3(BJ)": 5.1}, "band_edges_from_the_vacuum_eV": {"r²SCAN+rVV10": {"highest_filled": -7.36, "lowest_empty": -3.27}, "HSE06-D3(BJ)": {"highest_filled": -8.01, "lowest_empty": -2.91}}, "dipole_e_Å": 0.2, "positions_Å": "F13 4.30 -0.50 15.23; F27 6.69 1.01 15.09; Hf50 3.62 -2.57 14.78; Hf53 7.57 -3.23 13.46; Hf56 6.23 -0.96 15.50; O86 5.73 -2.33 13.95; C102 5.11 -2.87 16.61; H103 4.80 -2.51 17.60; H104 6.16 -3.20 16.73; H105 4.62 -3.85 16.49; C106 6.94 -0.73 17.56; H107 7.68 0.08 17.59; H108 6.09 -0.40 18.17; H109 7.37 -1.59 18.08; C110 8.48 -1.63 14.93; H111 8.98 -2.27 15.67; H112 9.13 -1.57 14.04; H113 8.61 -0.61 15.33"}, {"state": "CH₄", "formula": "CH₄", "bonded_neighbours_Å": {"H1": "C2 1.09"}, "bader_charges_e": {"H1": -0.01, "C2": 0.02}}, {"state": "HF", "formula": "HF", "bonded_neighbours_Å": {"H1": "F2 0.92"}, "bader_charges_e": {"H1": 0.72, "F2": -0.72}}, {"state": "the surface without its Hf atom and 4 F", "formula": "Hf₂₅O₂₆F₄₈", "other_starts_relaxed_by_dft_lie_higher_by_eV": [0.02, 0.18, 0.25], "bonded_neighbours_Å": {"O84": "Hf52 2.00, Hf49 2.10, Hf50 2.25", "F23": "Hf49 1.91", "Hf52": "F45 1.90, F11 2.25, O84 2.00, O91 2.01, O81 2.18, O86 2.30", "F26": "Hf61 1.88", "Hf49": "F23 1.91, F5 2.12, O99 2.01, O85 2.07, O84 2.10, O98 2.19", "Hf61": "F26 1.88, F47 2.04, F34 2.06, F6 2.07, F33 2.09, F9 2.13, F17 2.20", "F44": "Hf70 1.89", "Hf54": "O81 2.01, O96 2.01, O99 2.02, O94 2.08, F24 2.04, F36 2.16"}, "gap_eV": {"r²SCAN+rVV10": 5.14, "HSE06-D3(BJ)": 6.32}, "dipole_e_Å": -0.27, "positions_Å": "F23 4.69 -2.60 16.43; F26 7.35 1.70 15.04; F44 -0.54 -2.48 16.90; Hf49 3.75 -2.59 14.77; Hf52 7.45 -3.10 13.52; Hf54 4.78 -5.40 12.50; Hf61 6.44 1.83 13.40; O84 5.61 -2.37 13.82"}, {"state": "HfF(CH₃)₃", "formula": "HfC₃H₉F", "bonded_neighbours_Å": {"Hf1": "F2 1.89, C7 2.19, C3 2.19, C11 2.19"}, "bader_charges_e": {"Hf1": 2.38, "F2": -0.71, "C3": -0.55, "C7": -0.55, "C11": -0.55}, "homo_lumo_gap_eV": {"r²SCAN+rVV10": 5.31, "HSE06-D3(BJ)": 6.29}, "positions_Å": "Hf1 8.74 8.79 8.24; F2 8.76 8.20 6.45; C3 6.70 8.83 9.04; H4 6.03 9.46 8.46; H5 6.25 7.83 9.08; H6 6.71 9.22 10.07; C7 9.94 7.48 9.52; H8 9.94 7.86 10.55; H9 9.55 6.46 9.55; H10 10.98 7.41 9.20; C11 9.56 10.82 8.41; H12 10.61 10.87 8.11; H13 9.02 11.54 7.80; H14 9.50 11.16 9.45"}, {"state": "HfF₄", "formula": "HfF₄", "bonded_neighbours_Å": {"Hf1": "F5 1.89, F2 1.89, F4 1.89, F3 1.89"}, "bader_charges_e": {"Hf1": 2.78, "F5": -0.69}}, {"state": "Al(CH₃)₃", "formula": "AlC₃H₉", "bonded_neighbours_Å": {"Al1": "C2 1.95, C10 1.95, C6 1.95"}, "bader_charges_e": {"Al1": 2.35, "C10": -0.75}}, {"state": "AlF(CH₃)₂", "formula": "AlC₂H₆F", "bonded_neighbours_Å": {"Al1": "F2 1.66, C3 1.94, C7 1.94"}, "bader_charges_e": {"Al1": 2.41, "F2": -0.89, "C7": -0.77}}]}, "run_times": ["r²SCAN+rVV10 relaxation in our DFT code, with the learned potential PET-MAD choosing the steps, 29 runs (99 to 113 atoms): 48 to 355 s each on 16 vCPUs (AMD EPYC, AMD EPYC 9755, Intel Xeon, Intel Xeon 6975P-C).", "r²SCAN+rVV10 single point in our DFT code, with a search for lower electronic states, 29 runs (99 to 113 atoms): 113 to 937 s each on 16 vCPUs (AMD EPYC, AMD EPYC 9755, Intel Xeon).", "search for low forms with the learned potential PET-MAD and D3(BJ), 9 runs (99 to 113 atoms): 1,295 to 4,129 s each on 16 vCPUs (AMD EPYC, Intel Xeon).", "search for low forms with the learned potential PET-MAD and D3(BJ) (104 atoms): 1,740 s on 32 vCPUs (AMD EPYC).", "rev-vdW-DF2 single point in our DFT code, with a search for lower electronic states, 5 runs (99 to 113 atoms): 53 to 209 s each on 16 vCPUs (AMD EPYC, AMD EPYC 9755).", "RPBE single point in our DFT code, with a search for lower electronic states, 5 runs (99 to 113 atoms): 50 to 140 s each on 16 vCPUs (AMD EPYC, AMD EPYC 9755, Intel Xeon).", "HSE06-D3(BJ) single point in our DFT code, with a search for lower electronic states, 3 runs (104 to 113 atoms): 24 to 30 s each on one H100.", "ωB97M-V single point in our DFT code, with a search for lower electronic states, 3 runs (104 to 113 atoms): 55 to 67 s each on one H100.", "search for a molecule's low forms with the learned potential OrbMol-v2, 6 runs (2 to 14 atoms): 12 to 26 s each on 8 vCPUs (AMD EPYC, Intel Xeon).", "r²SCAN+rVV10 relaxation of a molecule in our DFT code, with the learned potential OrbMol-v2 choosing the steps, 6 runs (2 to 14 atoms): 12 to 47 s each on 16 vCPUs (AMD EPYC).", "r²SCAN+rVV10 single point of a molecule in our DFT code, with a search for lower electronic states, 6 runs (2 to 14 atoms): 32 to 80 s each on 8 vCPUs (AMD EPYC).", "rev-vdW-DF2 single point of a molecule in our DFT code, with a search for lower electronic states, 6 runs (2 to 14 atoms): 18 to 84 s each on 8 vCPUs (AMD EPYC).", "RPBE single point of a molecule in our DFT code, with a search for lower electronic states, 6 runs (2 to 14 atoms): 9 to 50 s each on 8 vCPUs (AMD EPYC).", "HSE06-D3(BJ) single point of a molecule in our DFT code, with a search for lower electronic states, 4 runs (2 to 13 atoms): 19 to 41 s each on 8 vCPUs (AMD EPYC).", "ωB97M-V single point of a molecule in our DFT code, with a search for lower electronic states, 2 runs (2 to 5 atoms): 66 to 72 s each on 8 vCPUs (AMD EPYC).", "HSE06-D3(BJ) single point in our DFT code, with a search for lower electronic states, 2 runs (99 atoms): 599 to 848 s each on 16 vCPUs (AMD EPYC, Intel Xeon).", "ωB97M-V single point in our DFT code, with a search for lower electronic states, 2 runs (99 atoms): 1,665 to 1,842 s each on 16 vCPUs (AMD EPYC).", "HSE06-D3(BJ) single point of a molecule in our DFT code, with a search for lower electronic states, 2 runs (5 to 14 atoms): 11 to 18 s each on one H200.", "ωB97M-V single point of a molecule in our DFT code, with a search for lower electronic states, 3 runs (10 to 14 atoms): 19 to 25 s each on one H200.", "ωB97M-V single point of a molecule in our DFT code, with a search for lower electronic states (5 atoms): 17 s on one H100.", "a run of our DFT code that needed more memory, 2 runs (10 to 13 atoms): 31 to 49 s each on 8 vCPUs (AMD EPYC)."]}